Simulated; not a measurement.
{"property": "adsorption energy", "adsorbate": "acetone", "adsorbate_name": "acetone", "adsorbate_formula": "C3H6O", "surface": "Ir(111), with a quarter layer of O in fcc hollows (2×2)", "series": ["Adsorption of acetone on metals with adsorbed O, changing the metal, with its usual cover of O"], "definition": "The energy of the slab with one adsorbate, less those of the relaxed clean slab and the free adsorbate, so that a negative one means binding. It has no zero-point, thermal or spin–orbit term.", "method": "Plane-wave PAW DFT, with a dipole correction and Gaussian smearing of 0.2 eV, extrapolated to none. r²SCAN+rVV10 relaxed the slabs at a cutoff of 570 eV with a shifted 2×2 mesh, and their energies are single points with a shifted 3×3 mesh. rev-vdW-DF2 and vdW-DF2 each relaxed the lowest structure and its references again, with no search of its own (so a looser form may be lower in it) and with the slab scaled to its own lattice, at 510 eV (570 for vdW-DF2). The free adsorbate is in a box, at Γ with 0.01 eV of smearing, relaxed from a conformer that the learned potential OrbMol chose. The DFT code's cutoffs are the middle of a smooth edge, and its single points have its search for lower electronic states. The slab's runs have no spin.", "slab": "The slab was cut from the bulk crystal, with 4 atomic layers. The lowest 2 are held at the bulk's places. Its cell has 64 Ir and 4 O, and one adsorbate on one side, which is 0.98 per nm².", "search": "The learned potential PET-MAD with D3 and another learned potential proposed poses from 240 starts and 48 further moves. DFT took a few steps in 10 trials, and went on to relax 5. The search was for the whole molecule, and didn't look for its reactions, whose products may lie much lower. Starts were put in contact, so a barrier may lie between the gas and a structure here.", "known_errors": "This sort of face wasn't checked against measurements. On others r²SCAN+rVV10 mostly bound small adsorbates too strongly, with mean errors of 23% for atoms, radicals and CO on bare metals, 31% for other molecules there and 41% on bare conducting compounds. Against the RPA on its own structures, on Cu, Ru, Mo and TiN, r²SCAN+rVV10 bound molecules more strongly by 0.42 eV on average (44%, in 38 cases), and atoms and radicals by 0.45 eV (12%, in 17). rev-vdW-DF2 did so by 21% and 13%. In 70 random cases, two searches that were at least as thorough as this one differed by over 0.05 eV in five (by up to 1.2 eV, or about 50%), and in a sixth only one of them found a minimum with the molecule whole. So a lower structure is missed in a few per cent or more. In 25 cases, 1.3 to 2 times the area moved the energy by 0.02 eV on average (1%), and 0.19 at most. On ten metallic faces two more held layers moved CO's and O's energies by 0.06 eV on average (2%), and by 0.13 at most. ", "adsorption_energy_eV": {"r²SCAN+rVV10": -1.15, "rev-vdW-DF2": -0.94, "vdW-DF2": -0.68}, "agreement": "The 3 functionals agree on the sign. They span 0.47 eV, or 41% of r²SCAN+rVV10's value.", "log10_of_the_desorption_rate_per_s": {"about": "Only an estimate, which takes the binding energy for the barrier. Its prefactor of 1e16 per second is assumed, and could be off by two or three powers of ten. Each 0.1 eV of error in the energy is about another, and r²SCAN+rVV10 mostly binds too strongly, so the true rate is probably higher, and may lie outside the range. A reaction may come first.", "150 °C": {"r²SCAN+rVV10": 2, "range_over_the_functionals": [2, 8]}, "300 °C": {"r²SCAN+rVV10": 6, "range_over_the_functionals": [6, 10]}}, "in_r²SCAN+rVV10": {"geometry": {"about": "A bond here is a distance within 0.4 Å of the sum of two covalent radii, or 0.3 Å with H.", "binding": "Its O is bonded to 1 Ir of the surface.", "bonds_to_the_surface": {"adsorbate O (which had bonds to 1 C) to surface Ir": {"ang": [2.12], "bond_index_ICOBI": [0.28]}}, "height_of_its_lowest_O_over_the_outermost_O_ang": 0.89, "its_most_changed_bonds_free_and_adsorbed_ang": {"C–O": [[1.21, 1.236]], "C–C": [[1.509, 1.483], [1.509, 1.491]]}, "largest_move_in_the_slab_but_for_H_ang": {"Ir": 0.08}, "shortest_distance_to_its_periodic_images_ang": 7.26}, "parts_of_the_energy_eV": {"straining_the_slab": 0.08, "straining_the_adsorbate": 0.11, "joining_the_two_in_those_shapes": -1.34}, "rVV10's_term_within_the_whole_eV": -0.39, "bader_charges_e": {"net_on_the_adsorbate's_atoms": 0.1, "at_its_closest_bonds_before_and_after": {"adsorbate O (which had bonds to 1 C)": [-1.19, -1.16], "surface Ir": [-0.06, 0.17]}}, "dipole_of_the_free_adsorbate_debye": 3.07, "work_function_clean_and_covered_eV": [5.76, 4.21], "d_band_centre_of_the_clean_site_from_the_fermi_level_eV": {"Ir": -2.27}, "other_relaxed_structures": [{"binding": "Its O is bonded to 1 Ir of the surface; 1 of its C is bonded to 1 O of the surface. Within the slab 1 Ir–O bond opened.", "closest_bonds": ["adsorbate O (which had bonds to 1 C) to surface Ir, 1.96 Å", "adsorbate C (which had bonds to 2 C and 1 O) to surface O (which had bonds to 3 Ir), 1.45 Å"], "energy_from_the_same_zero_eV": -0.93}, {"binding": "No atom of it is within bonding distance of the surface, and it has no ordinary hydrogen bond.", "energy_from_the_same_zero_eV": -0.59}], "structure": {"about": "In Å, from the slab's nearest atom, with z along the outward normal.", "cell_ang": [[10.844, 0.0, 0.0], [-5.422, 9.391, 0.0], [0.0, 0.0, 29.0]], "adsorbate": ["C -0.35 0.35 4.41", "C 0.30 -0.13 3.16", "C 1.54 -0.94 3.27", "O -0.24 0.18 2.10", "H -0.58 -0.50 5.05", "H 0.36 0.98 4.97", "H -1.25 0.92 4.18", "H 1.84 -1.08 4.31", "H 2.35 -0.46 2.71", "H 1.38 -1.91 2.79"], "nearest_atoms_of_the_slab": ["Ir 0.00 0.00 0.00", "O -0.02 -3.12 1.21", "O 2.69 1.58 1.21", "Ir 2.72 -0.05 -0.02", "Ir 1.40 -2.33 -0.03", "O -2.71 1.57 1.19", "Ir -1.31 2.41 -0.02", "Ir -2.74 -0.07 -0.01", "Ir 1.29 2.40 -0.02", "Ir -1.43 -2.32 -0.01", "Ir 4.01 -2.31 -0.01"]}}, "as_the_other_functionals_relaxed_it": {"rev-vdW-DF2": {"lattice_longer_by_percent": 0.6, "bond_from_its_O_to_Ir_ang": 2.13}, "vdW-DF2": {"lattice_longer_by_percent": 4.0, "bond_from_its_O_to_Ir_ang": 2.27}}, "orbital_levels_from_the_vacuum_eV": {"about": "An empty level within 1.2 eV of the vacuum is left out.", "r²SCAN+rVV10": {"free_adsorbate": {"highest_filled": -5.9, "lowest_empty": -1.28}}}, "runs_below": "They are those on the slab with its adsorbate, and any that ran out of memory. The references' had like inputs, and are left out with their warnings. The first steps were stopped after six on purpose, which the DFT code can call a failure.", "run_times": ["relaxations with a learned potential, and not DFT (78 atoms): 32 s on one shared H100.", "search for poses with the learned potential PET-MAD-S 1.6.0 and D3 (78 atoms): 1,063 s on 16 vCPUs (AMD EPYC).", "r²SCAN+rVV10 first steps from several poses in the DFT code, 3 runs (78 atoms): 433 to 1,027 s each on 8 vCPUs (AMD EPYC).", "r²SCAN+rVV10 relaxation, 5 runs (78 atoms): 98 to 863 s each on 8 vCPUs (AMD EPYC, Intel Xeon).", "r²SCAN+rVV10 single point, 3 runs (78 atoms): 706 to 1,084 s each on 8 vCPUs (AMD EPYC, Intel Xeon).", "rev-vdW-DF2 relaxation (78 atoms): 747 s on 8 vCPUs (Intel Xeon).", "rev-vdW-DF2 single point (78 atoms): 328 s on 8 vCPUs (Intel Xeon).", "vdW-DF2 relaxation (78 atoms): 671 s on 8 vCPUs (AMD EPYC).", "vdW-DF2 single point (78 atoms): 56 s on 16 vCPUs (AMD EPYC)."]}